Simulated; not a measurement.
{"formula": "Ag3TaBr2Cl6", "space_group": "C2/m", "property": "relaxed structure and formation energy", "method": {"name": "r²SCAN+rVV10", "program": "dft"}, "notes": ["A learned potential took the relaxation's first steps, and DFT finished it. No distortion of lower symmetry was looked for, except any that an order of spins or orbitals brings, so the crystal may be unstable against one.", "The values with spin–orbit coupling rest on a further run, with no atom moved. All the others leave it out.", "The hull is built from a list of measured and predicted phases of these elements, in the same method. Most of those were relaxed by a learned potential and then loosely by DFT, which in a few left the potential's cell as it was.", "In our tests the cohesive energies of 22 transition metals missed by 0.4 eV per atom on average, and a compound carries its elements' errors in proportion.", "A label such as Ag1 counts that element's sites, in the structure's order.", "Our list of phases has no other structure of this formula, so none was compared.", "r²SCAN+rVV10 puts Cu's and Ag's filled d levels too high, so such a compound's gap is typically 1 to 2 eV too narrow, and can close."], "structure": {"cell": {"a": 14.534, "b": 7.274, "c": 5.807, "beta": 96.16}, "sites": [["Ag", "2a", 0, 0, 0], ["Ag", "4f", 0.25, 0.25, 0.5], ["Ta", "2d", 0, 0.5, 0.5], ["Br", "4i", 0.1783, 0, 0.2141], ["Cl", "4i", 0.3816, 0, 0.7463], ["Cl", "8j", 0.0791, 0.2683, 0.7289]], "relaxed_in": "r²SCAN+rVV10", "before_relaxation": {"source": "a calculated one from the Alexandria database", "space_group": "C2/m", "cell": {"a": 15.02, "b": 7.814, "c": 6.351, "beta": 106.43}, "sites": [["Ag", "2a", 0, 0, 0], ["Ag", "4f", 0.25, 0.25, 0.5], ["Ta", "2d", 0, 0.5, 0.5], ["Br", "4i", 0.1709, 0, 0.2383], ["Cl", "4i", 0.3957, 0, 0.7222], ["Cl", "8j", 0.0899, 0.2843, 0.7257]]}}, "values": {"formation_energy_eV_per_atom": -1.049, "energy_above_hull_meV_per_atom": 36, "cohesive_energy_eV_per_atom": 3.44, "band_gap_eV": 1.41, "gap_is_direct": false, "least_direct_gap_eV": 1.46, "density_g_per_cm3": 4.77, "volume_Å3_per_atom": 25.43, "magnetic_order": "none", "formation_energy_with_spin_orbit_eV_per_atom": -1.045, "band_gap_with_spin_orbit_eV": 1.36, "least_direct_gap_with_spin_orbit_eV": 1.36, "dimensions_of_bonding": 3, "is_polar": false, "nearest_neighbours_Å": {"Ta–Cl": 2.35, "Ag–Br": 2.6}, "neighbours": {"Ag1": "2 Br at 2.75 Å and 4 Cl at 2.83 Å [AgBr₂Cl₄ octahedron, angles 80 to 100°]", "Ag2": "2 Br at 2.60 Å (180° apart) and 4 Cl (2 at 2.90 and 2 at 2.94 Å)", "Ta": "6 Cl (2 at 2.35 and 4 at 2.37 Å) [TaCl₆ octahedron]", "Br": "3 Ag (2 at 2.60 and 1 at 2.75 Å)", "Cl1": "1 Ta at 2.35 Å and 2 Ag at 2.90 Å", "Cl2": "1 Ta at 2.37 Å and 2 Ag at 2.83 and 2.94 Å"}, "shortest_distances_of_other_pairs_Å": {"Ag–Ag": 3.64}, "lowest_mixture_of_other_formulas": [{"formula": "TaCl5", "space_group": "C2/m", "share_of_atoms": 0.5, "formation_energy_eV_per_atom": -1.654, "structure_is_from": "the Materials Project"}, {"formula": "AgBr", "space_group": "Fm-3m", "share_of_atoms": 0.333, "formation_energy_eV_per_atom": -0.436, "structure_is_from": "the Materials Project"}, {"formula": "AgCl", "space_group": "Fm-3m", "share_of_atoms": 0.167, "formation_energy_eV_per_atom": -0.673, "structure_is_from": "the Materials Project"}], "energy_above_that_mixture_meV_per_atom": 36}, "notes_on_the_results": {"notes": ["Through its 2 Br and 4 Cl, Ag1 shares corners with 8 Ag (Ag–Br/Cl–Ag 126 to 129°) and 4 Ta. Through its 2 Br and 4 Cl, Ag2 shares edges with 2 Ag and 2 Ta, and corners with 4 Ag (Ag–Br/Cl–Ag 126 to 129°). Through its 6 Cl, Ta shares edges with 4 Ag, and corners with 4 Ag.", "The formation energy is relative to fcc Ag, bcc Ta, solid Br₂ and Cl₂ molecules.", "No moments survive from a start with parallel spins.", "The band gap is indirect, from the zone-boundary point k = (0.5, 0.5, 0) to the zone-boundary point k = (0.5, 0.5, −0.5). The least direct gap lies at the zone-boundary point k = (1, 0, −0.5). Here k is in the reciprocal axes of the conventional cell."], "on_the_method": {"known_error": "On compounds with a large volume per atom in our tests, it missed measured formation enthalpies by 0.06 eV per atom and volumes by 1.7% on average. Its competing phases and elements may have used any of our builds. Put on one zero, their energies agreed within 0.13 meV per atom in nine of ten, but about one magnetic run in fifty ended in another state."}}, "run_times": {"relaxation_and_ground_state": ["The learned potential PET-MAD, first guess at the structure, which DFT may not use (12 atoms): 11 s on 4 vCPUs (AMD EPYC).", "r²SCAN+rVV10 single point, 2 runs (12 atoms): 9 s (24 k-points) and 26 s (32 k-points, spin-polarised) on 4 vCPUs (Intel Xeon).", "r²SCAN+rVV10 single point (12 atoms, 120 k-points): 7 s on 16 vCPUs (Intel Xeon).", "r²SCAN+rVV10 relaxation, 2 runs (12 atoms, 32 k-points): 10 s (2 steps) and 13 s (9 steps) on 16 vCPUs (Intel Xeon).", "r²SCAN+rVV10 single point with band energies, 2 runs (12 atoms, 32 k-points): 13 s (bands at 79 k-points) and 13 s (bands at 56 k-points) on 16 vCPUs (Intel Xeon).", "r²SCAN+rVV10+SOC single point with band energies (12 atoms, 24 k-points, bands at 10 k-points): 8 s on 16 vCPUs (Intel Xeon).", "Together these used 20 vCPU-minutes."]}}